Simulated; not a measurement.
{"property": "adsorption energy", "adsorbate": "CF3COOH", "adsorbate_name": "trifluoroacetic acid", "adsorbate_formula": "C2HF3O2", "surface": "bare α-Al₂O₃(0001)", "series": ["Adsorption of the carboxylic acids, RCOOH, on bare α-Al₂O₃(0001), changing the group R", "Adsorption of CF3COOH on bare oxides, changing the oxide", "Adsorption of CF3COOH on α-Al₂O₃(0001), changing how the surface is ended"], "definition": "The energy of the slab with one adsorbate, less those of the relaxed clean slab and the free adsorbate, so that a negative one means binding. It has no zero-point, thermal or spin–orbit term.", "method": "Plane-wave PAW DFT, with a dipole correction and Gaussian smearing of 0.01 eV, extrapolated to none. r²SCAN+rVV10 relaxed the slabs at a cutoff of 570 eV with the Γ point. rev-vdW-DF2, RPBE-D3, HSE06-D3 and ωB97M-V are self-consistent single points on those structures, at 510 eV (570 for ωB97M-V). D3 is the dftd3 library's, with zero damping for RPBE and Becke–Johnson damping for HSE06. The free adsorbate is in a box, at Γ. The DFT code's cutoffs are the middle of a smooth edge, and its single points have its search for lower electronic states. The slab's runs have no spin, and that with the adsorbate was tested for a magnetic state.", "slab": "The slab was cut from the bulk crystal, with 4 Al–O₃–Al layers, of which the lowest is held. Its back is bare and relaxed. Its cell has 56 Al and 84 O, and one adsorbate on one side, which is 0.73 per nm².", "search": "The learned potential PET-MAD with D3 and another learned potential proposed poses from 240 starts and 48 further moves. DFT took a few steps in 13 trials, and went on to relax 3. The search was for the whole molecule, and didn't look for its reactions, whose products may lie much lower. Starts were put in contact, so a barrier may lie between the gas and a structure here.", "known_errors": "Against 25 measured energies of small molecules on bare MgO, TiO₂ and ZnO, r²SCAN+rVV10 passed our check. It missed them by 0.12 eV on average (20% of their mean), always binding too strongly, and changes between like cases by 0.08 eV (23%). The other methods' errors in the energies were 9% in rev-vdW-DF2, 17% in RPBE-D3, 24% in HSE06-D3 and 19% in ωB97M-V. None of those adsorbates had F, so this case counts as unchecked. In 76 adsorptions of molecules on silicon and, less often, its oxide and nitride, mostly weak ones, the mean differences from our values corrected to CCSD(T) were 8% (0.05 eV) for r²SCAN+rVV10, 10% for rev-vdW-DF2, 12% for ωB97M-V, 15% for RPBE-D3 and 17% for HSE06-D3. In 70 random cases, two searches that were at least as thorough as this one differed by over 0.05 eV in five (by up to 1.2 eV, or about 50%), and in a sixth only one of them found a minimum with the molecule whole. So a lower structure is missed in a few per cent or more. In 25 cases, 1.3 to 2 times the area moved the energy by 0.02 eV on average (1%), and 0.19 at most. In 27 cases on nine crystalline faces, a slab half as thick again moved it by 0.01 eV on average (1%) and 0.08 at most, but on rutile TiO₂(110) the thickness moved it by up to 0.3 eV (12%).", "adsorption_energy_eV": {"r²SCAN+rVV10": -1.46, "rev-vdW-DF2": -1.14, "RPBE-D3": -0.81, "HSE06-D3": -1.28, "ωB97M-V": -1.34}, "agreement": "The 5 functionals agree on the sign. They span 0.65 eV, or 45% of r²SCAN+rVV10's value.", "lower_product_from_another_start": {"about": "So in r²SCAN+rVV10 the whole adsorbate is at best metastable. The barrier to this wasn't calculated and may be high, and other products may lie lower.", "binding": "It is split into C2F3O2 (bonded to the surface's Al) and H (bonded to the surface's O). Within the adsorbate 1 O–H bond opened. Within the slab 2 Al–O bonds formed.", "energy_from_the_same_zero_eV": {"r²SCAN+rVV10": -2.65, "rev-vdW-DF2": -2.33, "RPBE-D3": -2.19, "HSE06-D3": -2.49, "ωB97M-V": -2.53}}, "in_r²SCAN+rVV10": {"geometry": {"about": "A bond here is a distance within 0.4 Å of the sum of two covalent radii, or 0.3 Å with H.", "binding": "1 of its O is bonded to 1 Al of the surface; 1 of its C is bonded to 1 O of the surface; 1 of its F is bonded to 1 Al of the surface. It donates 1 hydrogen bond. Within the slab 1 Al–O bond opened.", "bonds_to_the_surface": {"adsorbate O (which had bonds to 1 C) to surface Al (which had bonds to 3 O)": {"ang": [1.77], "bond_index_ICOBI": [0.55]}, "adsorbate C (which had bonds to 1 C and 2 O) to surface O (which had bonds to 3 Al)": {"ang": [1.53], "bond_index_ICOBI": [0.77]}, "adsorbate F (which had bonds to 1 C) to surface Al (which had bonds to 3 O)": {"ang": [1.9], "bond_index_ICOBI": [0.31]}}, "hydrogen_bonds_ang": [{"adsorbate O–H···O": 1.61}], "height_of_its_lowest_C_over_the_outermost_Al_and_O_ang": 1.83, "its_most_changed_bonds_free_and_adsorbed_ang": {"C–O": [[1.194, 1.35], [1.335, 1.348]], "C–F": [[1.34, 1.491], [1.34, 1.307], [1.326, 1.305]], "O–H": [[0.969, 0.999]]}, "angles_free_and_adsorbed_deg": {"at its bonded C": [[109.5, 123.8, 126.7], [104.0, 108.2, 117.0]]}, "largest_move_in_the_slab_but_for_H_ang": {"Al": 0.54}, "shortest_distance_to_its_periodic_images_ang": 9.0}, "parts_of_the_energy_eV": {"straining_the_slab": 2.02, "straining_the_adsorbate": 2.68, "joining_the_two_in_those_shapes": -6.16}, "rVV10's_term_within_the_whole_eV": -0.38, "bader_charges_e": {"net_on_the_adsorbate's_atoms": -0.43, "at_its_closest_bonds_before_and_after": {"adsorbate O (which had bonds to 1 C)": [-1.18, -1.33], "adsorbate C (which had bonds to 1 C and 2 O)": [1.75, 1.7], "surface O (which had bonds to 3 Al)": [-1.71, -1.39], "adsorbate F (which had bonds to 1 C)": [-0.66, -0.69]}}, "dipole_of_the_free_adsorbate_debye": 2.21, "shift_of_the_vacuum_level_on_adsorption_eV": 0.61, "structure": {"about": "In Å, from the slab's nearest atom, with z along the outward normal.", "cell_ang": [[12.576, 0.0, 0.0], [-6.288, 10.891, 0.0], [0.0, 0.0, 28.0]], "adsorbate": ["O 0.64 -1.40 1.82", "C 0.10 -0.20 1.51", "O 0.77 0.90 1.91", "C -1.28 -0.22 2.24", "F -2.08 -1.41 1.83", "F -1.13 -0.41 3.52", "F -2.07 0.80 2.04", "H 1.31 -1.62 1.12"], "nearest_atoms_of_the_slab": ["O 0.00 0.00 0.00", "O 1.82 -1.87 -0.39", "Al 1.31 1.31 0.27", "Al -2.39 -1.90 0.02", "Al 0.29 -1.42 -1.23", "O -2.65 -0.28 -0.49", "Al 2.12 -3.54 -0.71", "O -0.87 -2.50 -0.43", "O -1.71 2.10 -0.42", "O 0.94 2.82 -0.41", "O 2.74 0.62 -0.37", "O -3.67 -2.96 -0.37", "Al 2.97 -0.85 -1.48", "Al -3.28 2.72 -0.22", "O 0.78 -4.55 -0.41", "O 4.39 -1.43 -0.37", "O -4.59 1.66 -0.39", "Al -1.60 0.69 -1.66", "O 3.69 -4.10 -0.39", "O 1.37 -0.42 -2.47", "O 0.61 -2.87 -2.50"]}}, "orbital_levels_from_the_vacuum_eV": {"about": "A thin slab's edges differ from a thick crystal's, and may be those of either face. An empty level within 1.2 eV of the vacuum is left out.", "r²SCAN+rVV10": {"clean_slab_over_the_whole_zone": {"highest_filled": -6.63, "lowest_empty": -1.29}, "free_adsorbate": {"highest_filled": -7.88, "lowest_empty": -2.14}, "with_the_adsorbate_on_the_mesh": {"highest_filled": -7.13, "lowest_empty": -1.83, "shares_of_those_on_the_adsorbate": [0.13, 0.01]}}, "HSE06": {"clean_slab_over_the_whole_zone": {"highest_filled": -7.37}, "free_adsorbate": {"highest_filled": -8.9, "lowest_empty": -1.68}, "with_the_adsorbate_on_the_mesh": {"highest_filled": -7.94, "lowest_empty": -1.77, "shares_of_those_on_the_adsorbate": [0.05, 0.01]}}}, "runs_below": "They are those on the slab with its adsorbate, and any that ran out of memory. The references' had like inputs, and are left out with their warnings. The first steps were stopped after six on purpose, which the DFT code can call a failure.", "run_times": ["relaxations with a learned potential, and not DFT (148 atoms): 22 s on one shared H100.", "search for poses with the learned potential PET-MAD-S 1.6.0 and D3 (148 atoms): 2,233 s on 16 vCPUs (AMD EPYC).", "r²SCAN+rVV10 first steps from several poses in the DFT code, 4 runs (148 atoms): 160 to 440 s each on 8 vCPUs (AMD EPYC).", "r²SCAN+rVV10 relaxation, 3 runs (148 atoms): 96 to 151 s each on 8 vCPUs (AMD EPYC).", "r²SCAN+rVV10 single point, 2 runs (148 atoms): 114 to 199 s each on 8 vCPUs (AMD EPYC).", "rev-vdW-DF2 and RPBE single points, 2 runs (148 atoms): 41 to 53 s each on 8 vCPUs (AMD EPYC).", "HSE06 single point, 2 runs (148 atoms): 13 to 24 s each on one H200.", "ωB97M-V single point, 2 runs (148 atoms): 22 s each on one H200."]}